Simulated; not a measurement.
{"material": "amorphous SiO₂/largely crystalline HfO₂ with an oxide layer of 75% Ce and 25% Ta", "family": "dipole layers between amorphous silica and largely crystalline hafnia", "design": {"dopant": "Ce", "codopant": "Ta", "share": 25}, "added_cations_1e14_per_cm2": {"Ce": 5.44, "Ta": 1.81}, "method": "Learned potentials made this structure. NEP89 quenched the two films, and PET-MAD relaxed them, and then, with every mass set to 25 u, melted the middle of the stack at 5000 K, held it at 3200 K for 4.5 ps, cooled it to 1400 K in 9 ps and then to 100 K, and relaxed it. r²SCAN at 500 eV (PAW, Γ point, dipole correction) then relaxed it for up to 12 steps, towards 0.12 eV/Å. Atoms tagged 0 stayed where the potentials put them, and those tagged 2 moved as one body. The undoped stacks' and crystalline oxides' values were calculated beforehand in the DFT code, with the same PAW files. A threshold shift is the vacuum step of a blank, which is the same stack with a layer of HfO₂, less this stack's.", "check_against_measurements": "This method missed its check: for six elements, differences between mean shifts were 0.32 V off, where 0.25 was allowed and predicting no change gives 0.44. That supports a large change's direction, and not its size. The other quantities are unchecked. No measured shift was compared for Ce.", "limits": "There is no silicon channel, gate metal or fixed charge, and the layer was put at the interface by hand. The potentials have no explicit long-range electrostatics. PET-MAD's energies favour large dipoles more than r²SCAN's do, so it probably exaggerates differences between layers. The slab's free faces can set its gap. The melt's height is fixed by an assumed volume for each oxide, which the added thickness mostly repeats.", "note": "This is one small glass. Its step scatters from glass to glass by 0.6 to 1.2 V, depending on the layer, so only the mean of many is a prediction. A state's shares are as the DFT code divides it among the atoms, and another division would give other shares.", "zero_of_the_shifts": "The blank only adds HfO₂ to HfO₂, which should shift nothing, yet its vacuum step lies 0.26 ± 0.05 V from that of the stack with no layer, for an unknown cause. So the zero of these shifts is unsure by about that much, and those from the blank were mostly more negative than the measured ones.", "threshold_shift_of_all_cells_V": {"mean": -0.373, "standard_error": 0.055, "cells": 120, "mean_from_the_stack_with_no_layer": -0.098}, "r2SCAN": {"vacuum_step_hafnia_less_silica_eV": -1.017, "slab_gap_eV": 1.242, "highest_filled_state_shares": {"Si": 0.0, "O": 0.95, "Hf": 0.04, "Ce": 0.0, "Ta": 0.0}, "lowest_empty_state_shares": {"Si": 0.0, "O": 0.03, "Hf": 0.0, "Ce": 0.97, "Ta": 0.0}, "threshold_shift_V": -1.075, "largest_force_left_eV_per_angstrom": 0.075, "dopants": {"Ce": {"effective_coordination_number": 5.01, "oxygen_bond_angstrom": 2.24, "share_of_its_oxygens_on_Si": 0.24, "share_of_its_oxygens_on_Hf": 0.52}, "Ta": {"effective_coordination_number": 4.96, "oxygen_bond_angstrom": 1.94, "share_of_its_oxygens_on_Si": 0.27, "share_of_its_oxygens_on_Hf": 0.18}}, "Si_O_Si_bridges": 43, "oxygens_on_one_Si": 10, "O_O_bonds": 0}, "structure_from_the_learned_potentials": {"cell_angstrom": [10.5, 10.5, 30.0], "elements": "Si O Si Si Si O O O O Si O O Si O O O O O Si O O Si O O Si Si O Si O Si O O O O Si O O Si O Si O O O Si Si O Si Si Si O Si O O O Si O O O O O O O O Si O O O O O Si O O O Hf Hf Hf Hf Hf Hf O Hf O Hf O O O O O Hf Hf O O O O Hf O O O Hf O O O O O Hf O O O O Hf Hf Hf Hf O O O O O O O O Hf O Hf O O O Hf O O O O Hf O O O O Hf O Hf O O Hf O O Ce Ce O O Ce O O Ce Ta O Ce Ta O O O O O O O O O O Ce O", "tags": "1111011000111011111000110010011000100100011110010011110001100100001101111212212111112121222112222111121212112122121122111121122111221122222212221111111111111111111111111", "positions_angstrom": [[8.207, 8.718, 11.997], [8.968, 10.116, 12.226], [5.41, 8.495, 10.933], [2.251, 7.275, 9.7], [8.864, 7.868, 6.541], [10.12, 1.944, 11.976], [1.553, 5.935, 10.326], [5.533, 2.681, 6.879], [7.373, 4.471, 6.239], [2.384, 2.802, 9.094], [3.78, 3.672, 16.825], [9.236, 3.912, 10.501], [4.787, 5.607, 11.871], [10.433, 10.126, 8.769], [4.445, 9.698, 10.436], [8.701, 1.119, 9.99], [8.652, 8.246, 10.514], [3.174, 1.588, 9.85], [7.713, 7.444, 9.487], [9.747, 3.645, 5.59], [7.304, 3.575, 8.683], [9.928, 2.061, 5.97], [4.655, 7.245, 11.647], [8.536, 7.594, 13.065], [4.35, 5.27, 8.998], [6.373, 3.944, 7.389], [2.148, 8.301, 10.978], [0.784, 9.171, 7.757], [3.167, 4.187, 8.879], [1.817, 5.434, 11.85], [0.766, 4.28, 12.194], [6.188, 0.344, 5.86], [8.029, 0.079, 7.705], [1.421, 7.861, 8.443], [0.049, 3.263, 11.163], [2.064, 2.247, 7.631], [4.922, 0.519, 8.212], [5.852, 1.674, 12.202], [10.311, 8.581, 6.62], [8.949, 4.845, 6.371], [3.718, 6.763, 9.078], [1.534, 6.635, 12.91], [6.573, 8.953, 11.995], [8.5, 4.528, 9.229], [4.517, 0.688, 9.766], [1.906, 10.106, 7.074], [2.13, 1.106, 6.498], [8.783, 1.096, 11.617], [5.07, 1.144, 6.712], [5.334, 5.141, 7.73], [0.437, 4.767, 17.431], [0.663, 8.898, 13.337], [5.6, 1.526, 10.607], [7.836, 5.88, 9.778], [7.746, 10.481, 6.099], [3.649, 1.097, 5.914], [9.071, 6.394, 5.866], [5.195, 5.026, 10.395], [5.331, 3.022, 12.9], [9.815, 1.931, 7.599], [0.899, 1.515, 5.499], [9.33, 3.955, 20.344], [9.45, 4.824, 7.928], [9.256, 0.728, 8.538], [8.181, 7.773, 8.026], [7.981, 8.925, 5.66], [3.313, 4.946, 12.094], [7.47, 1.725, 12.277], [8.751, 1.072, 5.382], [1.943, 8.249, 12.63], [6.189, 7.934, 9.632], [1.052, 2.994, 9.946], [9.604, 4.529, 16.516], [7.074, 9.232, 24.188], [3.845, 8.98, 17.18], [8.824, 6.648, 23.09], [5.322, 1.397, 23.087], [3.331, 7.54, 20.077], [5.322, 6.646, 23.091], [7.363, 3.268, 15.882], [6.403, 7.824, 19.276], [0.428, 0.797, 18.989], [7.225, 4.338, 20.568], [1.734, 5.177, 16.607], [1.821, 0.027, 24.558], [8.068, 7.494, 17.919], [0.077, 5.24, 22.61], [1.761, 6.66, 21.009], [0.073, 9.235, 24.189], [1.822, 6.647, 23.094], [0.07, 10.489, 22.605], [3.328, 2.429, 19.422], [1.44, 4.034, 20.743], [3.571, 10.484, 22.603], [0.073, 3.983, 24.191], [7.074, 2.51, 22.799], [1.82, 2.833, 24.615], [5.229, 7.081, 20.848], [9.921, 8.05, 17.68], [8.961, 1.194, 14.555], [7.277, 9.618, 19.452], [8.824, 8.084, 24.616], [2.118, 0.743, 13.61], [5.322, 0.025, 24.56], [7.194, 0.804, 20.384], [0.074, 7.765, 22.799], [10.28, 8.407, 19.607], [9.277, 4.104, 13.88], [8.821, 0.026, 24.564], [3.529, 0.453, 20.136], [8.824, 1.397, 23.089], [3.573, 9.233, 24.188], [0.257, 2.538, 20.08], [1.823, 8.087, 24.618], [5.274, 1.012, 20.968], [2.674, 7.603, 18.117], [7.075, 10.483, 22.604], [3.572, 7.759, 22.802], [1.722, 1.258, 21.053], [2.266, 9.31, 20.467], [7.218, 2.571, 19.555], [3.512, 4.057, 20.57], [0.072, 2.517, 22.796], [3.579, 5.772, 17.16], [2.481, 9.974, 15.853], [7.074, 7.76, 22.8], [8.82, 5.275, 24.561], [0.374, 10.033, 20.491], [8.724, 6.399, 21.022], [10.06, 9.689, 16.608], [5.323, 2.833, 24.613], [3.569, 5.232, 22.608], [10.487, 5.699, 20.514], [5.379, 3.879, 21.073], [7.07, 5.234, 22.605], [3.572, 2.51, 22.8], [5.321, 5.274, 24.563], [3.571, 3.982, 24.191], [8.824, 2.834, 24.617], [1.82, 1.399, 23.086], [3.613, 5.507, 19.222], [5.323, 8.084, 24.614], [7.073, 3.981, 24.189], [1.823, 5.276, 24.57], [5.38, 7.459, 17.576], [5.466, 7.334, 14.724], [7.431, 5.474, 17.052], [6.766, 5.579, 19.111], [3.318, 8.748, 13.337], [0.336, 0.009, 14.852], [3.611, 7.198, 15.698], [0.496, 2.209, 15.783], [5.269, 3.382, 15.003], [9.196, 2.888, 15.242], [4.11, 1.594, 15.395], [2.479, 2.041, 17.152], [3.664, 0.008, 14.27], [5.096, 0.497, 13.028], [4.595, 9.093, 19.336], [0.727, 3.386, 18.25], [0.002, 5.962, 18.464], [9.149, 1.134, 20.958], [10.412, 7.118, 15.905], [5.036, 9.363, 15.478], [3.399, 0.302, 18.089], [7.62, 6.539, 15.304], [5.538, 5.555, 13.297], [9.746, 6.303, 14.25], [5.377, 5.359, 16.054]]}, "structure_after_r2SCAN": {"cell_angstrom": [10.5, 10.5, 30.0], "elements": "Si O Si Si Si O O O O Si O O Si O O O O O Si O O Si O O Si Si O Si O Si O O O O Si O O Si O Si O O O Si Si O Si Si Si O Si O O O Si O O O O O O O O Si O O O O O Si O O O Hf Hf Hf Hf Hf Hf O Hf O Hf O O O O O Hf Hf O O O O Hf O O O Hf O O O O O Hf O O O O Hf Hf Hf Hf O O O O O O O O Hf O Hf O O O Hf O O O O Hf O O O O Hf O Hf O O Hf O O Ce Ce O O Ce O O Ce Ta O Ce Ta O O O O O O O O O O Ce O", "tags": "1111011000111011111000110010011000100100011110010011110001100100001101111212212111112121222112222111121212112122121122111121122111221122222212221111111111111111111111111", "positions_angstrom": [[8.206, 8.838, 11.961], [8.878, 10.266, 12.264], [5.404, 8.538, 10.945], [2.276, 7.31, 9.689], [8.864, 7.868, 6.541], [10.148, 2.027, 11.982], [1.586, 5.994, 10.362], [5.533, 2.681, 6.879], [7.373, 4.471, 6.239], [2.384, 2.802, 9.094], [3.805, 4.062, 16.624], [9.261, 3.964, 10.502], [4.818, 5.666, 11.89], [10.433, 10.126, 8.769], [4.504, 9.787, 10.471], [8.718, 1.163, 9.981], [8.616, 8.386, 10.469], [3.166, 1.594, 9.861], [7.708, 7.484, 9.49], [9.747, 3.645, 5.59], [7.304, 3.575, 8.683], [9.928, 2.061, 5.97], [4.608, 7.304, 11.635], [8.648, 7.709, 12.974], [4.35, 5.27, 8.998], [6.373, 3.944, 7.389], [2.181, 8.398, 10.914], [0.784, 9.171, 7.757], [3.167, 4.187, 8.879], [1.866, 5.532, 11.888], [0.816, 4.368, 12.203], [6.188, 0.344, 5.86], [8.029, 0.079, 7.705], [1.421, 7.861, 8.443], [0.087, 3.352, 11.172], [2.064, 2.247, 7.631], [4.922, 0.519, 8.212], [5.878, 1.927, 12.095], [10.311, 8.581, 6.62], [8.949, 4.845, 6.371], [3.718, 6.763, 9.078], [1.622, 6.795, 12.9], [6.555, 8.952, 12.055], [8.494, 4.553, 9.231], [4.544, 0.753, 9.762], [1.906, 10.106, 7.074], [2.13, 1.106, 6.498], [8.782, 1.235, 11.601], [5.07, 1.144, 6.712], [5.334, 5.141, 7.73], [0.567, 5.257, 17.298], [0.694, 9.077, 13.232], [5.625, 1.683, 10.509], [7.858, 5.922, 9.797], [7.746, 10.481, 6.099], [3.649, 1.097, 5.914], [9.071, 6.394, 5.866], [5.193, 5.072, 10.409], [5.375, 3.293, 12.772], [9.815, 1.931, 7.599], [0.899, 1.515, 5.499], [9.583, 4.468, 20.272], [9.45, 4.824, 7.928], [9.256, 0.728, 8.538], [8.181, 7.773, 8.026], [7.981, 8.925, 5.66], [3.347, 5.022, 12.18], [7.492, 1.958, 12.196], [8.751, 1.072, 5.382], [1.993, 8.427, 12.562], [6.183, 7.96, 9.655], [1.063, 3.033, 9.949], [9.716, 4.979, 16.408], [7.352, 9.776, 24.055], [4.028, 9.413, 17.058], [9.102, 7.192, 22.956], [5.6, 1.94, 22.954], [3.574, 8.032, 19.95], [5.6, 7.189, 22.958], [7.427, 3.643, 15.872], [6.624, 8.343, 19.125], [0.815, 1.345, 18.824], [7.479, 4.829, 20.492], [1.824, 5.665, 16.409], [2.099, 0.57, 24.425], [8.25, 7.948, 17.811], [0.355, 5.783, 22.477], [2.011, 7.179, 20.872], [0.351, 9.778, 24.056], [2.1, 7.19, 22.961], [0.347, 11.032, 22.472], [3.569, 2.918, 19.292], [1.705, 4.547, 20.615], [3.849, 11.027, 22.47], [0.351, 4.526, 24.058], [7.352, 3.053, 22.666], [2.098, 3.376, 24.482], [5.47, 7.6, 20.712], [10.075, 8.534, 17.598], [8.97, 1.548, 14.515], [7.506, 10.141, 19.296], [9.102, 8.627, 24.483], [2.13, 1.035, 13.481], [5.6, 0.568, 24.427], [7.467, 1.307, 20.254], [0.352, 8.308, 22.666], [10.53, 8.969, 19.472], [9.324, 4.414, 13.85], [9.099, 0.569, 24.431], [3.796, 0.969, 20.0], [9.102, 1.94, 22.956], [3.851, 9.776, 24.054], [0.518, 3.064, 19.988], [2.1, 8.63, 24.484], [5.547, 1.503, 20.819], [2.877, 8.039, 17.996], [7.353, 11.026, 22.47], [3.85, 8.302, 22.669], [1.993, 1.777, 20.929], [2.539, 9.822, 20.332], [7.491, 3.086, 19.434], [3.777, 4.536, 20.462], [0.35, 3.06, 22.663], [3.683, 6.164, 17.036], [2.558, 10.326, 15.761], [7.352, 8.303, 22.667], [9.098, 5.818, 24.428], [0.659, 10.572, 20.359], [9.006, 6.964, 20.891], [10.158, 10.192, 16.549], [5.601, 3.376, 24.48], [3.847, 5.775, 22.474], [10.74, 6.215, 20.4], [5.639, 4.358, 20.982], [7.348, 5.777, 22.472], [3.85, 3.053, 22.667], [5.599, 5.818, 24.43], [3.849, 4.525, 24.058], [9.102, 3.377, 24.484], [2.098, 1.942, 22.952], [3.854, 5.961, 19.083], [5.601, 8.627, 24.481], [7.351, 4.524, 24.056], [2.1, 5.819, 24.437], [5.606, 7.915, 17.408], [5.616, 7.679, 14.615], [7.527, 5.886, 16.992], [7.0, 6.072, 19.045], [3.346, 9.035, 13.234], [0.358, 0.309, 14.689], [3.766, 7.572, 15.568], [0.545, 2.542, 15.717], [5.329, 3.732, 14.915], [9.242, 3.218, 15.223], [4.126, 1.962, 15.212], [2.5, 2.379, 17.048], [3.688, 0.312, 14.148], [5.131, 0.754, 12.919], [4.83, 9.565, 19.144], [0.907, 3.899, 18.126], [0.182, 6.454, 18.338], [9.453, 1.637, 20.791], [10.516, 7.62, 15.817], [5.134, 9.75, 15.314], [3.606, 0.761, 17.939], [7.71, 6.942, 15.231], [5.607, 5.738, 13.305], [9.909, 6.598, 14.239], [5.506, 5.72, 16.023]]}, "run_times": ["melt and quench of 2 cells with the learned potential PET-MAD, 64 runs (169 atoms): 2,068 to 5,326 s each on 4 vCPUs (AMD EPYC, Intel Xeon).", "r²SCAN relaxation, 127 runs (169 atoms): 461 to 5,617 s each on 16 vCPUs (AMD EPYC, Intel Xeon).", "HSE06 single point, 4 runs (169 atoms): 771 to 1,297 s each on 16 vCPUs (AMD EPYC, Intel Xeon)."]}